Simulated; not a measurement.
{"formula": "NdPdCd2", "space_group": "Cmcm", "property": "electric field gradients and quadrupole couplings", "method": {"name": "r²SCAN", "program": "our DFT code", "known_error": "In our tests on 74 crystals, 83 quadrupole couplings of various elements lay typically 10% from the measured ones, and within 25% four times in five, though small ones can be far off."}, "notes": ["The gradients are for atoms at rest. Vzz is the tensor's principal value of largest size. A coupling is the size of eQVzz/h, for the isotope's tabulated quadrupole moment Q (Stone, IAEA, INDC(NDS)-0833, 2021).", "The gradient at Pd is what is left of large parts that cancel. In our repeats of gradients over 0.3 × 10²¹ V/m² that passed our other checks, our DFT code's and VASP's sizes differed by over a quarter at 3 of 36 sites of Pd and 12 of 55 of Pt.", "In our tests on five metals of lanthanides with 4f in the core, each relaxed in both codes, our DFT code's and VASP's gradients at atoms other than the lanthanide and Pt differed by up to a quarter, and small ones and their asymmetries by more.", "Any hyperfine field from the 4f moments of Nd is left out.", "The remaining notes are on the crystal's structure and ground state.", "Nd is calculated as trivalent, with its 4f electrons held in the core, so their moment and levels are left out. Its PAW file is pslibrary's, regenerated with an added f projector that was set by agreement with VASP."], "caution": "Some of these results are doubtful; see the notes after them.", "structure": {"cell": {"a": 4.262, "b": 10.057, "c": 8.393}, "sites": [["Nd", "4c", 0, 0.0654, 0.25], ["Pd", "4c", 0, 0.7776, 0.25], ["Cd", "8f", 0, 0.3561, 0.0486]], "relaxed_in": "r²SCAN", "starting_structure": "a calculated one from the Materials Project"}, "values": {"sites": {"Nd": {"Vzz_1e21_V_per_m2": null}, "Pd": {"Vzz_1e21_V_per_m2": 12.9, "asymmetry": 0.45, "Vzz_axis": "along b (towards a neighbouring Nd)", "isotope": "105Pd", "quadrupole_coupling_size_MHz": 206, "highest_NQR_line_MHz": 59.6}, "Cd": {"Vzz_1e21_V_per_m2": -3.44, "asymmetry": 0.71}}}, "ground_state": {"method": "r²SCAN", "program": "our DFT code", "energy_above_hull_meV_per_atom": 0, "magnetic_order_without_4f_moments": "none"}, "notes_on_the_results": {"notes": ["In 10²¹ V/m², Vzz comes out as +7.31 (asymmetry 0.21) at Nd. That isn't given as a value, since the 4f electrons are frozen as a round shell, which leaves out their own gradient.", "By Löwdin's projections, Pd's d orbitals hold 9.48 electrons, and dxy + dx²−y² − (dxz + dyz)/2 − dz² is +0.05, with z along the axis of Vzz. These counts move charge from anions to cations, so they compare only between sites with like neighbours, and to about 0.03 electron. A positive imbalance makes Vzz more positive, but uneven p orbitals, which aren't counted, often outweigh it.", "At Cd, a coarser mesh of k-points may change the gradient by up to a quarter, or by 0.04 × 10²¹ V/m² where it is small."]}, "run_times": {"this_property": ["Our DFT code, r²SCAN single point with electric field gradients, 2 runs (8 atoms): 17 s (1,024 k-points) and 21 s (2,240 k-points) on 16 vCPUs (AMD EPYC).", "Our DFT code, r²SCAN single point (8 atoms, 540 k-points): 44 s on 4 vCPUs (AMD EPYC).", "Together these used 13 vCPU-minutes."]}}